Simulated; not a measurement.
{"series": "Loss of iPr from Mg(iPr)Z as a radical, in the gas", "what_changes": "the ligand Z, which stays", "about": "These values are gathered from the members' own records, and the series may have further members that aren't given here. A pair of members is compared in the methods that have both. The methods disagree on it if two put it in opposite orders, each by more than any stated margin, and it's otherwise too close to tell if one is within that margin. Signs are counted likewise. A percentage is null where the mean size is within the margin. Agreement between methods doesn't show that they're right.", "quantities": [{"quantity": "the reaction's enthalpy at 298 K, in kJ/mol", "methods_and_checks": ["Single points, in Gaussian bases, on PBE0-D3(BJ) structures, with shared vibrational and spin–orbit terms. CCSD(T) is in a triple-zeta basis, with MP2's correction to quadruple zeta. A member may never have been made. The check that follows covers only the members that are marked as within it. On 36 measured main-group bond enthalpies (nearly all to H, halogens or alkyls, and none of them to Ga or In), ωB97M-V is off by a mean of 10 kJ/mol (3.1%), and passes the marks that were set beforehand."], "members": [{"member": "MgCp(iPr) (Z = Cp)", "ωB97M-V": 227.4, "PBE0-D3(BJ)": 200.3, "r²SCAN-D4": 185.9, "ωB97M(2)": 214.5, "CCSD(T)": 221.7}, {"member": "Mg(iPr)2 (Z = iPr, isopropyl)", "ωB97M-V": 207.2, "PBE0-D3(BJ)": 182.5, "r²SCAN-D4": 170.2, "ωB97M(2)": 206.6, "CCSD(T)": 210.7}, {"member": "Mg(iPr)Cl (Z = Cl)", "ωB97M-V": 220.4, "PBE0-D3(BJ)": 195.6, "r²SCAN-D4": 181.1, "ωB97M(2)": 209.3, "CCSD(T)": 217.9}], "agreement": {"margin": 4.0, "all methods": {"on_each_member's_sign": {"agree": 3, "disagree": 0}, "on_each_pair's_order": {"agree": 1, "disagree": 0, "too_close_to_tell": 2}}, "PBE0-D3(BJ) against ωB97M-V": {"on_each_member's_sign": {"agree": 3, "disagree": 0}, "on_each_pair's_order": {"agree": 3, "disagree": 0}, "mean_difference": -25.5, "mean_absolute_difference_as_percent_of_the_mean_size": 11.7, "mean_absolute_difference_in_changes_between_members_as_percent_of_their_mean_size": 11.9}, "r²SCAN-D4 against ωB97M-V": {"on_each_member's_sign": {"agree": 3, "disagree": 0}, "on_each_pair's_order": {"agree": 3, "disagree": 0}, "mean_difference": -39.3, "mean_absolute_difference_as_percent_of_the_mean_size": 18.0, "mean_absolute_difference_in_changes_between_members_as_percent_of_their_mean_size": 22.3}, "ωB97M(2) against ωB97M-V": {"on_each_member's_sign": {"agree": 3, "disagree": 0}, "on_each_pair's_order": {"agree": 2, "disagree": 0, "too_close_to_tell": 1}, "mean_difference": -8.2, "mean_absolute_difference_as_percent_of_the_mean_size": 3.8, "mean_absolute_difference_in_changes_between_members_as_percent_of_their_mean_size": 60.9}, "CCSD(T) against ωB97M-V": {"on_each_member's_sign": {"agree": 3, "disagree": 0}, "on_each_pair's_order": {"agree": 2, "disagree": 0, "too_close_to_tell": 1}, "mean_difference": -1.57, "mean_absolute_difference_as_percent_of_the_mean_size": 1.8, "mean_absolute_difference_in_changes_between_members_as_percent_of_their_mean_size": 45.5}}}, {"quantity": "the length of the bond that breaks, in Å", "methods_and_checks": ["Relaxed in PBE0-D3(BJ), in the DFT code. On 33 measured gas-phase bond lengths, PBE0-D3(BJ) is off by a mean of 0.009 Å (0.5%), and passes the marks that were set beforehand."], "members": [{"member": "MgCp(iPr) (Z = Cp)", "PBE0-D3(BJ)": 2.104}, {"member": "Mg(iPr)2 (Z = iPr, isopropyl)", "PBE0-D3(BJ)": 2.119}, {"member": "Mg(iPr)Cl (Z = Cl)", "PBE0-D3(BJ)": 2.099}]}]}